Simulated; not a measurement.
{"material": "KNb₀.₂₅Sb₀.₇₅O₃/PbSn₀.₅Ti₀.₅O₃ on SrTiO₃(001)", "family": "junctions of perovskite oxides", "design": {"substrate": "SrTiO3", "face": "001", "first": "KNb0.25Sb0.75O3", "second": "PbSn0.5Ti0.5O3"}, "junction": "KNb₀.₂₅Sb₀.₇₅O₃/PbSn₀.₅Ti₀.₅O₃ on SrTiO₃(001)", "structure": "perovskite", "substrate": "SrTiO₃", "face": "(001)", "method": {"program": "dft", "version": "0.2.0 for most permittivities and relaxations of superlattices", "settings": "PAW at 520 eV. Each layer is relaxed in r²SCAN as a strained bulk crystal. Its band edges are those of a dielectric-dependent hybrid, which is PBE0 with its share of exact exchange set once to the inverse of the layer's electronic permittivity in r²SCAN. r²SCAN adds the shifts from a finer k-mesh and from spin–orbit coupling. The potentials at the atoms of an r²SCAN superlattice line up the two layers, whose middles are held while the interfaces relax, and the barriers are the mean of its two interfaces'."}, "check_against_measurements": {"summary": "The barrier for holes was compared with five measured junctions (Schafranek et al., 2011; Treske et al., 2015; Baniecki et al., 2017; Kim et al., 2019; Hoffmann et al., 2026), which are too few for a verdict. Two of the five are photoemission values that their authors think 0.3 and 0.4 eV too small, and two more junctions were left out since laboratories disagree. Its mean error was 0.58 eV in a value, more than the measured values' mean size of 0.34 eV, and 0.43 eV in a change between two junctions, which beats predicting no change (0.73 eV) only through one of the five. Two barriers calculated as 1.1 eV were measured as 0.16 and 0.30 eV, and one calculated as −0.54 eV as 0.15 eV. HSE06, which hadn't been chosen beforehand, did better on the same five, with 0.37 eV in a value and 0.16 eV in a change. The barrier for electrons did worse than predicting no change, with a mean error of 1.2 eV on six junctions, whose values were derived from valence offsets and gaps, or from tunnelling fits that their authors call underestimates (Kim et al., 2017 and 2019; Cho et al., 2021). Alloys and the gaps are unchecked.", "properties": {"barrier for holes": {"bar": "missed, with too few cases, an error in a change of 0.43 eV, against a bar of 0.35 and 0.73 for predicting no change, and an error in a value of 0.58 eV, against a bar of 0.17", "least_change_taken_as_resolved": "0.75 eV"}}, "failed": {"barrier for electrons": "an error in a change of 0.83 eV, against a bar of 0.13 and 0.27 for predicting no change"}}, "warnings": "An alloy is one small ordered cell, the interfaces are undoped, and the atoms don't vibrate. Whether a layer could be grown, or would relax its strain, separate or take another structure, is untested. Each bulk layer keeps a centre of inversion, so a ferroelectric is calculated unpolarised. The superlattice's free planes can polarise. In five junctions with a titanate, barring their moves in the plane changed the r²SCAN line-up by up to 0.05 eV. Relaxed in the DFT code's r²SCAN, eleven alloys' lattice constants lay from 0.1% below to 0.8% above the interpolated ones, so an alloy's strains can be out by that much. Two B cations in equal amounts are in rock-salt order, whose gap may be far from a random alloy's. The layers share an AO plane at one interface and a BO₂ plane at the other, and the barriers are the mean of the two. Those planes leave no charge even where the cations' valences differ, so any electron gas is left out.", "definitions": "The barrier for electrons is the second layer's conduction edge less the first's, and that for holes is the first's valence edge less the second's. Of the four methods, the last is the result, and the only one that the check against measurements speaks of. The substrate only sets the lattice in the plane. Strain is positive under tension, against a lattice that in an alloy is interpolated linearly between calculated ones.", "barriers_from_the_first_layer_into_the_second_eV": {"r²SCAN": {"electrons": 1.327, "holes": -0.747}, "HSE06": {"electrons": 1.386, "holes": -1.133}, "dielectric-dependent hybrid": {"electrons": 1.146, "holes": -1.505}, "that hybrid with spin–orbit coupling": {"electrons": 0.925, "holes": -1.492}}, "calculated_alignment": "staggered (type II)", "layers": [{"material": "KNb₀.₂₅Sb₀.₇₅O₃", "is_an_ordered_model_of_an_alloy": true, "strains_along_the_cell_vectors_in_the_plane_percent": [-1.67, -1.67], "principal_strains_in_the_plane_percent": [-1.67, -1.67], "strain_along_the_growth_percent": 0.52, "mean_bonds_A": {"Nb–O": 1.972, "Sb–O": 1.966}, "mean_B_O_B_angles_degrees": {"in the plane": 179.8, "across the plane": 180.0}, "electronic_permittivity_r2scan": 4.2, "share_of_exact_exchange": 0.238, "orbitals_of_the_edges_r2scan": {"valence": {"O 2p": 1.0}, "conduction": {"O 2s": 0.194, "O 2p": 0.25, "Nb 5s": 0.024, "Nb 4d": 0.012, "Sb 5s": 0.503, "K 4s": 0.011}}, "gap_eV": {"r²SCAN": 2.039, "HSE06": 3.017, "dielectric-dependent hybrid": 3.643, "that hybrid with spin–orbit coupling": 3.645}, "structure_before_relaxing_A": {"symbols": ["O", "O", "O", "O", "O", "O", "O", "O", "O", "O", "O", "O", "Nb", "Sb", "Sb", "Sb", "K", "K", "K", "K"], "cell": [[5.524, 0.0, 0.0], [0.0, 5.524, 0.0], [0.0, 0.0, 8.025844]], "positions": [[1.2429, 1.5191, -0.200647], [4.0049, 1.2429, 0.200647], [1.5191, 4.2811, -0.200647], [4.2811, 4.0049, 0.200647], [0.276198, 0.0, 2.006461], [2.485802, 2.762, 2.006461], [1.2429, 1.5191, 4.21357], [4.0049, 1.2429, 3.812275], [1.5191, 4.2811, 4.21357], [4.2811, 4.0049, 3.812275], [-0.276198, 0.0, 6.019383], [3.038198, 2.762, 6.019383], [0.0, 0.0, 0.0], [2.762, 2.762, 0.0], [0.0, 0.0, 4.012922], [2.762, 2.762, 4.012922], [2.762, 0.0, 2.006461], [0.0, 2.762, 2.006461], [2.762, 0.0, 6.019383], [0.0, 2.762, 6.019383]]}, "structure_after_relaxing_A": {"symbols": ["O", "O", "O", "O", "O", "O", "O", "O", "O", "O", "O", "O", "Nb", "Sb", "Sb", "Sb", "K", "K", "K", "K"], "cell": [[5.524, 0.0, 0.0], [0.0, 5.524, 0.0], [-8e-06, -0.000136, 7.986216]], "positions": [[1.383509, 1.382666, 7.986321], [4.141143, 1.383455, 2.2e-05], [1.382849, 4.14041, 7.986194], [4.140482, 4.141198, -0.000105], [-0.000106, -0.00013, 2.002344], [2.762057, 2.762198, 2.001227], [1.378279, 1.385433, 3.992961], [4.13855, 1.378265, 3.993081], [1.385442, 4.145599, 3.993135], [4.145713, 4.138431, 3.993255], [5.524098, -6e-06, 5.983872], [2.761935, 2.761666, 5.984989], [0.0, 0.0, -0.0], [2.762, 2.762, -0.0], [-4e-06, -6.8e-05, 3.993108], [2.761996, 2.761932, 3.993108], [2.761981, 2.4e-05, 2.003815], [-5.4e-05, 2.761932, 2.00364], [2.76201, -0.00016, 5.982401], [4.6e-05, 2.761933, 5.982576]]}}, {"material": "PbSn₀.₅Ti₀.₅O₃", "is_an_ordered_model_of_an_alloy": true, "strains_along_the_cell_vectors_in_the_plane_percent": [-2.44, -2.44], "principal_strains_in_the_plane_percent": [-2.44, -2.44], "strain_along_the_growth_percent": 2.69, "mean_bonds_A": {"Sn–O": 2.052, "Ti–O": 1.961}, "mean_B_O_B_angles_degrees": {"in the plane": 160.8, "across the plane": 174.0}, "electronic_permittivity_r2scan": 6.39, "share_of_exact_exchange": 0.157, "orbitals_of_the_edges_r2scan": {"valence": {"O 2p": 0.706, "Pb 6s": 0.281}, "conduction": {"O 2s": 0.202, "O 2p": 0.035, "Sn 5s": 0.097, "Ti 4s": 0.005, "Ti 3d": 0.334, "Pb 6p": 0.324}}, "gap_eV": {"r²SCAN": 2.618, "HSE06": 3.269, "dielectric-dependent hybrid": 3.283, "that hybrid with spin–orbit coupling": 3.077}, "structure_before_relaxing_A": {"symbols": ["O", "O", "O", "O", "O", "O", "O", "O", "O", "O", "O", "O", "Sn", "Ti", "Ti", "Sn", "Pb", "Pb", "Pb", "Pb"], "cell": [[5.524, 0.0, 0.0], [0.0, 5.524, 0.0], [0.0, 0.0, 8.126425]], "positions": [[1.2429, 1.5191, -0.203168], [4.0049, 1.2429, 0.203168], [1.5191, 4.2811, -0.203168], [4.2811, 4.0049, 0.203168], [0.27619, 0.0, 2.031606], [2.48581, 2.762, 2.031606], [1.5191, 1.2429, 4.26638], [4.2811, 1.5191, 3.860045], [1.2429, 4.0049, 4.26638], [4.0049, 4.2811, 3.860045], [-0.27619, 0.0, 6.094819], [3.03819, 2.762, 6.094819], [0.0, 0.0, 0.0], [2.762, 2.762, 0.0], [0.0, 0.0, 4.063213], [2.762, 2.762, 4.063213], [2.762, 0.0, 2.031606], [0.0, 2.762, 2.031606], [2.762, 0.0, 6.094819], [0.0, 2.762, 6.094819]]}, "structure_after_relaxing_A": {"symbols": ["O", "O", "O", "O", "O", "O", "O", "O", "O", "O", "O", "O", "Sn", "Ti", "Ti", "Sn", "Pb", "Pb", "Pb", "Pb"], "cell": [[5.524, 0.0, 0.0], [0.0, 5.524, 0.0], [-0.00013, -0.042769, 8.222446]], "positions": [[1.183617, 1.603491, 8.211099], [3.879224, 1.18643, 0.073801], [1.644646, 4.294801, 8.148644], [4.340254, 3.877739, 0.011347], [0.080358, -0.082265, 2.09527], [2.681577, 2.82288, 2.015953], [1.578189, 1.094354, 4.12257], [4.406711, 1.554185, 4.037422], [1.117159, 3.927045, 4.185024], [3.945682, 4.386876, 4.099876], [5.443512, 0.039495, 6.127175], [2.842294, 2.65835, 6.206493], [0.0, 0.0, -0.0], [2.762, 2.762, 0.0], [-6.5e-05, -0.021385, 4.111223], [2.761935, 2.740615, 4.111223], [2.739573, -0.035572, 2.059799], [0.022362, 2.776188, 2.051424], [2.784297, -0.007197, 6.162647], [-0.022492, 2.705043, 6.171022]]}}], "superlattice": {"thicknesses_A": {"KNb₀.₂₅Sb₀.₇₅O₃": 22.0, "PbSn₀.₅Ti₀.₅O₃": 26.7}, "atoms_held": [1, 3, 6, 8, 11, 14, 17, 20, 23, 26, 29, 31, 34, 36, 39, 42, 45, 48, 51, 53, 56, 59, 63, 66, 70, 73, 76, 79, 82, 85, 89, 92, 95, 98, 102, 105, 108, 111, 115, 118], "structure_before_relaxing_A": {"symbols": ["O", "O", "O", "O", "O", "O", "O", "O", "O", "O", "O", "O", "O", "O", "O", "O", "O", "O", "O", "O", "O", "O", "O", "O", "O", "O", "O", "O", "O", "O", "O", "O", "O", "Nb", "Nb", "Nb", "Sb", "Sb", "Sb", "Sb", "Sb", "Sb", "Sb", "Sb", "K", "K", "K", "K", "K", "K", "K", "K", "K", "K", "K", "O", "O", "O", "O", "O", "O", "O", "O", "O", "O", "O", "O", "O", "O", "O", "O", "O", "O", "O", "O", "O", "O", "O", "O", "O", "O", "O", "O", "O", "O", "O", "O", "O", "O", "O", "O", "O", "O", "O", "Sn", "Sn", "Sn", "Ti", "Ti", "Ti", "Ti", "Ti", "Ti", "Ti", "Sn", "Sn", "Sn", "Pb", "Pb", "Pb", "Pb", "Pb", "Pb", "Pb", "Pb", "Pb", "Pb", "Pb", "Pb", "Pb"], "cell": [[5.524, 0.0, 0.0], [0.0, 5.524, 0.0], [-0.000444, -0.139373, 48.685044]], "positions": [[1.383517, 1.382802, 0.000105], [1.383509, 1.382666, 7.986321], [1.383501, 1.38253, 15.972537], [4.141135, 1.383319, 7.986238], [4.141127, 1.383183, 15.972454], [1.382413, 4.001173, 48.685022], [1.382849, 4.14041, 7.986194], [1.382841, 4.140274, 15.97241], [4.140474, 4.141062, 7.986111], [4.140466, 4.140926, 15.972327], [5.523894, -0.00013, 2.002344], [5.523886, -0.000266, 9.98856], [-0.000122, -0.000402, 17.974776], [2.762057, 2.762198, 2.001227], [2.762049, 2.762062, 9.987443], [2.762041, 2.761926, 17.973659], [1.378279, 1.385433, 3.992961], [1.378271, 1.385297, 11.979177], [1.378263, 1.385161, 19.965393], [4.13855, 1.378265, 3.993081], [4.138542, 1.378129, 11.979297], [4.138534, 1.377993, 19.965513], [1.385442, 4.145599, 3.993135], [1.385434, 4.145463, 11.979351], [1.385426, 4.145327, 19.965567], [4.145713, 4.138431, 3.993255], [4.145705, 4.138295, 11.979471], [4.145697, 4.138159, 19.965687], [9.8e-05, -6e-06, 5.983872], [9e-05, -0.000142, 13.970088], [2.761935, 2.761666, 5.984989], [2.761927, 2.76153, 13.971205], [2.761919, 2.761394, 21.957421], [0.0, -0.0, -0.0], [-8e-06, -0.000136, 7.986216], [-1.6e-05, -0.000272, 15.972432], [2.761992, 2.761864, 7.986216], [2.761984, 2.761728, 15.972432], [-4e-06, -6.8e-05, 3.993108], [-1.2e-05, -0.000204, 11.979324], [-2e-05, -0.00034, 19.96554], [2.761996, 2.761932, 3.993108], [2.761988, 2.761796, 11.979324], [2.76198, 2.76166, 19.96554], [2.761981, 2.4e-05, 2.003815], [2.761973, -0.000112, 9.990031], [2.761965, -0.000248, 17.976247], [5.523946, 2.761932, 2.00364], [-6.2e-05, 2.761796, 9.989856], [-7e-05, 2.76166, 17.976072], [2.76201, -0.00016, 5.982401], [2.762002, -0.000296, 13.968617], [4.6e-05, 2.761933, 5.982576], [3.8e-05, 2.761797, 13.968792], [3e-05, 2.761661, 21.955008], [1.183692, 1.635194, 24.006359], [1.183562, 1.592425, 32.228805], [1.183432, 1.549656, 40.451251], [3.879169, 1.175364, 24.091507], [3.879039, 1.132595, 32.313953], [3.878909, 1.089826, 40.536399], [3.879224, 1.18643, 0.073801], [1.644721, 4.326504, 23.943904], [1.644591, 4.283735, 32.16635], [1.644461, 4.240966, 40.388796], [4.340199, 3.866673, 24.029053], [4.340069, 3.823904, 32.251499], [4.339939, 3.781135, 40.473945], [4.340254, 3.877739, 0.011347], [0.080303, 5.430669, 26.112976], [0.080173, 5.3879, 34.335422], [0.080043, 5.345131, 42.557868], [2.681522, 2.811814, 26.033659], [2.681392, 2.769045, 34.256105], [2.681262, 2.726276, 42.478551], [1.578134, 1.083288, 28.140276], [1.578004, 1.040519, 36.362722], [1.577874, 0.99775, 44.585168], [4.406656, 1.543119, 28.055128], [4.406526, 1.50035, 36.277574], [4.406396, 1.457581, 44.50002], [1.117104, 3.915979, 28.20273], [1.116974, 3.87321, 36.425176], [1.116844, 3.830441, 44.647622], [3.945627, 4.37581, 28.117582], [3.945497, 4.333041, 36.340028], [3.945367, 4.290272, 44.562474], [5.443587, 0.071198, 21.922435], [5.443457, 0.028429, 30.144881], [5.443327, -0.01434, 38.367327], [5.443197, -0.057109, 46.589773], [2.842239, 2.647284, 30.224199], [2.842109, 2.604515, 38.446645], [2.841979, 2.561746, 46.669091], [-5.5e-05, -0.011066, 24.017706], [-0.000185, -0.053835, 32.240152], [-0.000315, -0.096604, 40.462598], [2.761945, 2.750934, 24.017706], [2.761815, 2.708165, 32.240152], [2.761685, 2.665396, 40.462598], [2.762, 2.762, 0.0], [-0.00012, -0.032451, 28.128929], [-0.00025, -0.07522, 36.351375], [-0.00038, -0.117989, 44.573821], [2.76188, 2.729549, 28.128929], [2.76175, 2.68678, 36.351375], [2.76162, 2.644011, 44.573821], [2.739518, -0.046638, 26.077505], [2.739388, -0.089407, 34.299951], [2.739258, 5.391824, 42.522397], [0.022307, 2.765122, 26.06913], [0.022177, 2.722353, 34.291576], [0.022047, 2.679584, 42.514022], [2.784372, 0.024506, 21.957907], [2.784242, -0.018263, 30.180353], [2.784112, -0.061032, 38.402799], [2.783982, -0.103801, 46.625245], [5.501453, 2.693977, 30.188728], [5.501323, 2.651208, 38.411174], [5.501193, 2.608439, 46.63362]]}, "structure_after_relaxing_A": {"symbols": ["O", "O", "O", "O", "O", "O", "O", "O", "O", "O", "O", "O", "O", "O", "O", "O", "O", "O", "O", "O", "O", "O", "O", "O", "O", "O", "O", "O", "O", "O", "O", "O", "O", "Nb", "Nb", "Nb", "Sb", "Sb", "Sb", "Sb", "Sb", "Sb", "Sb", "Sb", "K", "K", "K", "K", "K", "K", "K", "K", "K", "K", "K", "O", "O", "O", "O", "O", "O", "O", "O", "O", "O", "O", "O", "O", "O", "O", "O", "O", "O", "O", "O", "O", "O", "O", "O", "O", "O", "O", "O", "O", "O", "O", "O", "O", "O", "O", "O", "O", "O", "O", "Sn", "Sn", "Sn", "Ti", "Ti", "Ti", "Ti", "Ti", "Ti", "Ti", "Sn", "Sn", "Sn", "Pb", "Pb", "Pb", "Pb", "Pb", "Pb", "Pb", "Pb", "Pb", "Pb", "Pb", "Pb", "Pb"], "cell": [[5.524, 0.0, 0.0], [0.0, 5.524, 0.0], [-0.000444, -0.139373, 48.685044]], "positions": [[1.377085, 1.368889, -0.040077], [1.383509, 1.382666, 7.986321], [1.379172, 1.384589, 15.969261], [4.141135, 1.383319, 7.986238], [4.137374, 1.377755, 15.971508], [1.377392, 3.969705, 48.609123], [1.382849, 4.14041, 7.986194], [1.386246, 4.14197, 15.966872], [4.140474, 4.141062, 7.986111], [4.14418, 4.135054, 15.970487], [5.52003, -0.009763, 2.000314], [5.523886, -0.000266, 9.98856], [0.004171, -0.006983, 17.96937], [2.759941, 2.778058, 1.986614], [2.762049, 2.762062, 9.987443], [2.755614, 2.760568, 17.975849], [1.379196, 1.383994, 3.977021], [1.378271, 1.385297, 11.979177], [1.5137, 1.24007, 19.981196], [4.142682, 1.385411, 3.977843], [4.138542, 1.378129, 11.979297], [4.259552, 1.491521, 19.946492], [1.378388, 4.146747, 3.988671], [1.385434, 4.145463, 11.979351], [1.263396, 4.020348, 19.970961], [4.140623, 4.148246, 3.989203], [4.145705, 4.138295, 11.979471], [4.007131, 4.271913, 19.973866], [-0.000883, 0.004634, 5.985064], [9e-05, -0.000142, 13.970088], [2.760878, 2.760384, 5.980075], [2.761927, 2.76153, 13.971205], [2.773143, 2.743023, 21.952094], [-0.000748, 0.06021, 0.018625], [-8e-06, -0.000136, 7.986216], [0.000315, -0.002536, 15.967255], [2.761992, 2.761864, 7.986216], [2.76158, 2.759827, 15.972634], [-0.002037, 0.003025, 3.994882], [-1.2e-05, -0.000204, 11.979324], [-0.001078, -0.0059, 19.958167], [2.76034, 2.766748, 3.981863], [2.761988, 2.761796, 11.979324], [2.762289, 2.755335, 19.975914], [2.758768, 0.01693, 1.971979], [2.761973, -0.000112, 9.990031], [2.762664, -0.003003, 17.955414], [5.525199, 2.777773, 1.970679], [-6.2e-05, 2.761796, 9.989856], [0.000239, 2.758678, 17.958804], [2.76048, 0.00059, 5.976257], [2.762002, -0.000296, 13.968617], [-0.001818, 2.762284, 5.976131], [3.8e-05, 2.761797, 13.968792], [0.00146, 2.754802, 22.035714], [1.271578, 1.552216, 24.059702], [1.183562, 1.592425, 32.228805], [1.184154, 1.548707, 40.461326], [3.928831, 1.216086, 24.04269], [3.879039, 1.132595, 32.313953], [3.875955, 1.083106, 40.532012], [4.098485, 1.336755, -0.039886], [1.602091, 4.290244, 23.991015], [1.644591, 4.283735, 32.16635], [1.644966, 4.23762, 40.409174], [4.252469, 3.947951, 24.070814], [4.340069, 3.823904, 32.251499], [4.342607, 3.777485, 40.476599], [4.15018, 4.088333, -0.071374], [0.047698, 5.456022, 26.132116], [0.080173, 5.3879, 34.335422], [0.057235, 5.35258, 42.567154], [2.714444, 2.784018, 26.038961], [2.681392, 2.769045, 34.256105], [2.707265, 2.709022, 42.493496], [1.587421, 1.077743, 28.142863], [1.578004, 1.040519, 36.362722], [1.588922, 0.978721, 44.580813], [4.420836, 1.561015, 28.06778], [4.406526, 1.50035, 36.277574], [4.409244, 1.445508, 44.552404], [1.109916, 3.90711, 28.176262], [1.116974, 3.87321, 36.425176], [1.102202, 3.809512, 44.626742], [3.937746, 4.385412, 28.126173], [3.945497, 4.333041, 36.340028], [3.953741, 4.288246, 44.592201], [5.500026, -0.001552, 21.928149], [5.453577, 0.020932, 30.146213], [5.443327, -0.01434, 38.367327], [5.520913, -0.142992, 46.634517], [2.834411, 2.654957, 30.225312], [2.842109, 2.604515, 38.446645], [2.732795, 2.52692, 46.668224], [0.001551, -0.012558, 24.038133], [-0.000185, -0.053835, 32.240152], [0.000704, -0.097948, 40.465104], [2.759407, 2.750546, 24.039868], [2.761815, 2.708165, 32.240152], [2.764717, 2.661727, 40.470596], [2.772218, 2.835026, 0.072961], [0.000115, -0.030162, 28.126507], [-0.00025, -0.07522, 36.351375], [-0.003408, -0.106889, 44.575139], [2.763607, 2.730651, 28.133084], [2.76175, 2.68678, 36.351375], [2.766475, 2.648133, 44.596936], [2.752127, -0.037565, 26.067395], [2.739388, -0.089407, 34.299951], [2.748653, 5.392267, 42.530953], [0.014304, 2.759606, 26.071292], [0.022177, 2.722353, 34.291576], [0.022, 2.681506, 42.52817], [2.771174, -0.003081, 22.118578], [2.781591, -0.019164, 30.182718], [2.784112, -0.061032, 38.402799], [2.757385, -0.016659, 46.654298], [5.50622, 2.698229, 30.187826], [5.501323, 2.651208, 38.411174], [5.569072, 2.73079, 46.656209]]}}, "run_times": ["r²SCAN relaxation of a strained layer in the DFT code, 4 runs (20 atoms): 28 to 54 s each on 16 vCPUs (AMD EPYC, Intel Xeon).", "r²SCAN bands and permittivity of a strained layer in the DFT code, 2 runs (20 atoms): 92 to 142 s each on 16 vCPUs (AMD EPYC, Intel Xeon).", "r²SCAN, HSE06, dielectric-dependent hybrid and spin–orbit levels of a strained layer in the DFT code, 2 runs (20 atoms): 134 to 160 s each on 16 vCPUs (AMD EPYC).", "r²SCAN relaxation of the superlattice (120 atoms): 460 s on 16 vCPUs (Intel Xeon)."]}